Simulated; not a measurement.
{"title": "Neutral ligand's displacement, on α-cristobalite SiO₂(101) with 4.9 single silanols per nm²: a surface O displaces CO from CoCp(CO)₂", "sort": "neutral ligand's displacement", "process": "Steps of this sort occur in a precursor's half-cycle of atomic layer deposition. These molecules and this surface are one of many combinations that were calculated for comparison, and need not be a working process.", "equation": "CoCp(CO)₂ → Co(C₅H₅)(CO)* + CO", "notation": "A star marks what is bound to the surface. Cp is cyclopentadienyl and CO is carbonyl.", "surface": "α-cristobalite SiO₂(101) with 4.9 single silanols per nm²", "molecules": ["CoCp(CO)₂, dicarbonyl(cyclopentadienyl)cobalt", "CO, carbon monoxide"], "series": [{"series": "on several surfaces: a surface X displaces CO from CoCp(CO)₂", "what_changes": "the surface", "here": "α-cristobalite SiO₂(101) with 4.9 single silanols per nm²"}, {"series": "on α-cristobalite SiO₂(101) with 4.9 single silanols per nm²: a surface O displaces CO from a precursor of Co", "what_changes": "the rest of the precursor", "here": "CoCp(CO)₂"}], "method": {"slab": "The slab was cut from the bulk crystal, with two sheets of tetrahedra. Its lowest layers are held at the bulk's places, and their cut bonds are capped with H. Its top was annealed with the learned potential PET-MAD-S 1.6, and r²SCAN+rVV10 then chose among several forms. The cell has r²SCAN+rVV10's own lattice constants. For this record DFT relaxed all but the 40 held atoms of the slab's 112 (Si₃₂H₁₆O₆₄), in a periodic cell of 12.86 by 12.86 Å at 99° (1.63 nm²) that is 25 Å high.", "dft": "Plane-wave PAW DFT in our DFT code, with a cutoff of 540 eV (around which the plane waves fade out), the Γ point alone, Gaussian smearing of 0.01 eV and a dipole correction. Each gas is one molecule in a box, at the same cutoff. Structures were converged on r²SCAN+rVV10's own forces, to 0.03 eV/Å unless a doubt says otherwise, by our optimiser, in which a learned potential only chooses the next point. Each energy is then a single point with a search for lower electronic states, magnetic ones included. The values in HSE06-D3(BJ), rev-vdW-DF2, RPBE and ωB97M-V are such single points on r²SCAN+rVV10's structures, and not those methods' own minima or saddles. RPBE has no dispersion term, so can put a state that dispersion binds, as it does a large adsorbed molecule, far too high.", "search": "Paths were searched with the potential PET-MAD (PET-MAD-S 1.6, learned from r²SCAN without spin), with D3(BJ) added. From 8 choices of reacting atoms it relaxed 224 poses with the bonds half made, tried to climb from 32 of them to saddles, and drove the bonds from 20 other starts, and found 45 paths, repeats included. The choices were of these sorts: at an OH bonded to one Si; at an O atom bonded to two Si. A second learned potential made 181 further searches for saddles and relaxed 200 poses of the adsorbed gas. The path that is given began as the second potential's proposal. 5 of the lowest paths were then tried in DFT. The record gives one that runs downhill from the gas if there is one, and otherwise the lowest, preferring those without side reactions. Each saddle has a negative curvature in DFT, and was followed down on both sides. A lower path, or another reaction altogether, may exist. Any barrier between the gas and the path's start wasn't searched for in DFT.", "clusters": "A value “on a cluster” is the slab's in ωB97M-V, plus the named method's less ωB97M-V's on C7H9CoO3Si, which is cut from each structure around the reacting atoms, with H on its 3 cut bonds. A gas is its own cluster. Those runs are our DFT code's, all-electron and scalar-relativistic, with the functionals in x2c-TZVPPall with added diffuse functions, and with no counterpoise correction. CCSD(T) is on restricted Hartree–Fock orbitals, with a frozen core and frozen natural orbitals, in x2c-TZVPPall, and MP2 adds the step to x2c-QZVPPall with diffuse functions, without extrapolating. Whatever the cluster leaves out, such as most of a molecule's binding by dispersion, stays the hybrid's. As a test of the cut, the change from r²SCAN+rVV10 to ωB97M-V in the barrier differs by 0.01 eV between cluster and slab, or 1% of that value.", "zero_point_terms": "They are harmonic, from the vibrations of 18 atoms at and around the reacting bonds, with all the others held. Each is for r²SCAN+rVV10's own states, and needn't suit a method whose value is between others.", "warnings": "The optimiser's points go through the program's interface for dynamics, which can warn of a trajectory's energy whenever the search jumps to an unrelated structure. A real change of electronic state at a given structure shows against its single point, and is then listed as a doubt."}, "known_errors": ["This sort of step hasn't been checked against measurements. Where 17 of our saddles' energies from the gas were set against experiments, mostly for small molecules on silicon and metals, r²SCAN+rVV10 was off by 0.38 eV on average (70% of their mean size), and too low in 16. On the same structures the error was 0.30 eV (55%) in rev-vdW-DF2, 0.28 eV (51%) in RPBE.", "In 97 random steps of this kind, searched with one potential, a second search with twice the tries found a path more than 0.1 eV lower, or one with no barrier, in 16, where barriers averaged 0.9 eV. Three slower ones hadn't ended, and neither search can find a mechanism that wasn't among its routes.", "On our structures, mostly of non-metals, VASP's single points repeated 133 of r²SCAN+rVV10's barriers to 0.008 eV on average (1% of their mean size), and 159 reaction energies to 0.012 eV (1%). A finer k-mesh moved such values by under 0.01 eV on average (under 1%), and by 0.17 eV at most.", "Energies are electronic ones, extrapolated to no smearing, with no zero-point, thermal or entropy terms and no spin–orbit coupling. They hold for this slab and coverage, and the slab's size wasn't varied for this case."], "reacting_bonds": {"site_and_mechanism": "at an OH bonded to one Si", "bonds_to_form": ["Co113–O98"], "bonds_to_break": ["Co113–C126"]}, "outcome": "One saddle was found on the path. The path's largest rise is from the adsorbed complex to the products apart.", "values": [{"quantity": "barrier", "definition": "The energy of the saddle less that of the adsorbed complex. The path itself starts 0.18 eV above the latter, and no barrier between those two was calculated.", "eV": {"r²SCAN+rVV10": 1.9, "CCSD(T) on a cluster": null, "HSE06-D3(BJ)": 1.81, "rev-vdW-DF2": 1.9, "RPBE": 2.12, "ωB97M-V": 1.71}, "agreement": "The slab's 4 methods with dispersion span 0.19 eV, or 10% of r²SCAN+rVV10's value.", "zero_point_term_to_add_eV": {"r²SCAN+rVV10": -0.1}}, {"quantity": "saddle's energy from the gas", "definition": "The energy of the saddle less that of the reactants apart. It's negative where the saddle lies below the gas's level.", "eV": {"r²SCAN+rVV10": 1.12, "CCSD(T) on a cluster": null, "HSE06-D3(BJ)": 1.01, "rev-vdW-DF2": 1.21, "RPBE": 2.16, "ωB97M-V": 0.97}, "agreement": "The slab's 4 methods with dispersion agree on the sign, and span 0.24 eV, or 21% of r²SCAN+rVV10's value. RPBE, without dispersion, has the same sign as r²SCAN+rVV10.", "zero_point_term_to_add_eV": {"r²SCAN+rVV10": -0.07}}, {"quantity": "reverse barrier", "definition": "The energy of the saddle less that of the path's end.", "eV": {"r²SCAN+rVV10": 0.01, "CCSD(T) on a cluster": null, "HSE06-D3(BJ)": 0.05, "rev-vdW-DF2": 0.01, "RPBE": -0.01, "ωB97M-V": 0.14}, "agreement": "The slab's 4 methods with dispersion span 0.13 eV.", "zero_point_term_to_add_eV": {"r²SCAN+rVV10": -0.03}}, {"quantity": "largest rise", "definition": "Each method's own largest rise from one state to a later one, between the reactants and the products, among the states that it calculated. In r²SCAN+rVV10 it's from the adsorbed complex to the products apart.", "eV": {"r²SCAN+rVV10": 2.23, "CCSD(T) on a cluster": null, "HSE06-D3(BJ)": 1.97, "rev-vdW-DF2": 2.21, "RPBE": 2.21, "ωB97M-V": 1.71}, "agreement": "The slab's 4 methods with dispersion span 0.52 eV, or 23% of r²SCAN+rVV10's value.", "zero_point_term_to_add_eV": {"r²SCAN+rVV10": -0.1}}, {"quantity": "adsorption energy", "definition": "The energy of the adsorbed complex less that of the reactants apart. It's negative where the gas binds, before it reacts. Only places near the reacting sites were searched.", "eV": {"r²SCAN+rVV10": -0.78, "CCSD(T) on a cluster": null, "HSE06-D3(BJ)": -0.81, "rev-vdW-DF2": -0.69, "RPBE": 0.04, "ωB97M-V": -0.74}, "agreement": "The slab's 4 methods with dispersion agree on the sign, and span 0.12 eV, or 15% of r²SCAN+rVV10's value. RPBE, without dispersion, has the opposite sign to r²SCAN+rVV10.", "zero_point_term_to_add_eV": {"r²SCAN+rVV10": 0.03}}, {"quantity": "reaction energy", "definition": "The energy of the products apart less that of the reactants apart. It's negative where the step releases energy. The surface after was relaxed from this path's end, and may not be in its lowest form.", "eV": {"r²SCAN+rVV10": 1.45, "CCSD(T) on a cluster": null, "HSE06-D3(BJ)": 1.16, "rev-vdW-DF2": 1.52, "RPBE": 2.21, "ωB97M-V": 0.87}, "agreement": "The slab's 4 methods with dispersion agree on the sign, and span 0.65 eV, or 45% of r²SCAN+rVV10's value. RPBE, without dispersion, has the same sign as r²SCAN+rVV10.", "zero_point_term_to_add_eV": {"r²SCAN+rVV10": -0.07}}, {"quantity": "reaction energy to the lowest product found", "definition": "The same equation's energy, to the lowest product of a separate search over sites and conformers, which a learned potential proposed and DFT relaxed. No path to that product was calculated. This case's series take this value. Its route or site, before it relaxed: at an OH bonded to one Si. In it O98 is bonded to H102, Si74 and Co113; Co113 is bonded to C126, C114, O98, C115, C117, C116 and C118.", "eV": {"r²SCAN+rVV10": 1.36, "HSE06-D3(BJ)": 1.1, "rev-vdW-DF2": 1.44, "RPBE": 2.16, "ωB97M-V": 0.83}, "agreement": "The slab's 4 methods with dispersion agree on the sign, and span 0.61 eV, or 45% of r²SCAN+rVV10's value. RPBE, without dispersion, has the same sign as r²SCAN+rVV10."}, {"quantity": "reaction energy before anything leaves", "definition": "The energy of the path's end less that of the reactants apart.", "eV": {"r²SCAN+rVV10": 1.11, "CCSD(T) on a cluster": null, "HSE06-D3(BJ)": 0.96, "rev-vdW-DF2": 1.2, "RPBE": 2.17, "ωB97M-V": 0.83}, "agreement": "The slab's 4 methods with dispersion agree on the sign, and span 0.37 eV, or 33% of r²SCAN+rVV10's value. RPBE, without dispersion, has the same sign as r²SCAN+rVV10.", "zero_point_term_to_add_eV": {"r²SCAN+rVV10": -0.04}}, {"quantity": "desorption energy of what leaves", "definition": "The energy of the products apart less that of the path's end. It includes the surface's relaxation afterwards, and no barrier to it was searched for.", "eV": {"r²SCAN+rVV10": 0.34, "CCSD(T) on a cluster": null, "HSE06-D3(BJ)": 0.2, "rev-vdW-DF2": 0.32, "RPBE": 0.04, "ωB97M-V": 0.03}, "agreement": "The slab's 4 methods with dispersion agree on the sign, and span 0.31 eV, or 91% of r²SCAN+rVV10's value. RPBE, without dispersion, has the same sign as r²SCAN+rVV10.", "zero_point_term_to_add_eV": {"r²SCAN+rVV10": -0.03}}], "rate_constants": {"about": "log₁₀ of rates in s⁻¹ over one saddle at one site, by harmonic transition-state theory. Each takes its method's energies, and r²SCAN+rVV10's quantum vibrations of the atoms that the zero-point terms cover, with those under 50 cm⁻¹ raised to that. The spread is that of the methods with dispersion. It isn't the whole error, since tunnelling, other paths, anharmonic motion and the other atoms' entropy are left out. None is given where a barrier is too low for the theory, or from a molecule that the method binds by under 3kT. They haven't been checked against measurements, and aren't rates of growth or etching.", "tables": [{"of": "From the gas over the saddle. It's for a free site and an ideal gas at 1 Torr, and holds while adsorbed molecules mostly desorb again. None is given where they would mostly fill the site. The products lie above this saddle, so the whole step can be far slower.", "rates": [{"celsius": 100, "log10_per_second": {"r²SCAN+rVV10": -14.6, "HSE06-D3(BJ)": -13.0, "rev-vdW-DF2": -15.8, "RPBE": -28.6, "ωB97M-V": -12.5}, "spread_in_decades": 3.3}, {"celsius": 200, "log10_per_second": {"r²SCAN+rVV10": -11.3, "HSE06-D3(BJ)": -10.1, "rev-vdW-DF2": -12.3, "RPBE": -22.4, "ωB97M-V": -9.7}, "spread_in_decades": 2.6}, {"celsius": 300, "log10_per_second": {"r²SCAN+rVV10": -9.2, "HSE06-D3(BJ)": -8.1, "rev-vdW-DF2": -9.9, "RPBE": -18.3, "ωB97M-V": -7.8}, "spread_in_decades": 2.1}, {"celsius": 400, "log10_per_second": {"r²SCAN+rVV10": -7.6, "HSE06-D3(BJ)": -6.8, "rev-vdW-DF2": -8.3, "RPBE": -15.4, "ωB97M-V": -6.5}, "spread_in_decades": 1.8}]}, {"of": "From the adsorbed complex over the saddle. The molecule can desorb instead, so this doesn't rank gases by how readily they react. The products lie above this saddle, so the whole step can be far slower.", "rates": [{"celsius": 100, "log10_per_second": {"r²SCAN+rVV10": -11.5, "HSE06-D3(BJ)": -10.3, "rev-vdW-DF2": -11.5, "RPBE": null, "ωB97M-V": -9.0}, "spread_in_decades": 2.5}, {"celsius": 200, "log10_per_second": {"r²SCAN+rVV10": -6.2, "HSE06-D3(BJ)": -5.3, "rev-vdW-DF2": -6.2, "RPBE": null, "ωB97M-V": -4.2}, "spread_in_decades": 2.0}, {"celsius": 300, "log10_per_second": {"r²SCAN+rVV10": -2.8, "HSE06-D3(BJ)": -2.0, "rev-vdW-DF2": -2.8, "RPBE": null, "ωB97M-V": -1.1}, "spread_in_decades": 1.7}, {"celsius": 400, "log10_per_second": {"r²SCAN+rVV10": -0.4, "HSE06-D3(BJ)": 0.3, "rev-vdW-DF2": -0.3, "RPBE": null, "ωB97M-V": 1.1}, "spread_in_decades": 1.5}]}]}, "notes": ["CCSD(T) on a cluster gave no energy for the arriving gas, the saddle, the path's end, the adsorbed complex and the surface after the step. Its T₁ diagnostic of 0.043 is too large for one reference to be trusted."], "states": {"about": "All of these are r²SCAN+rVV10's, unless a key names another method. An atom's number is its place in the cell, and a bonded neighbour is any atom within about 1.3 times the sum of the covalent radii, which at a saddle can be a mere contact. Energies count from the surface before the step, with any arriving gas far away. An imaginary wavenumber is from DFT's curvature along a direction that the optimiser's model gave, so its size is a lower limit. Stiff vibrations are the harmonic ones above 1300 cm⁻¹, of the atoms around the reacting bonds alone. A slab's gap and edges are those of the whole thin slab at its k-points, surface states and underside included, so they aren't the material's own. Where a molecule has no bound empty level, its LUMO is a state of its box. The dipole is the whole cell's, and is positive where its positive end is on top.", "in_order": [{"state": "the surface before the step", "is": "a minimum", "stiff_vibrations_per_cm": [3729], "bonded_neighbours_Å": {"O98": "H102 0.97, Si74 1.63"}, "bader_charges_e": {"O98": -1.46}, "gap_eV": {"r²SCAN+rVV10": 6.72, "HSE06-D3(BJ)": 7.77}, "band_edges_from_the_vacuum_eV": {"r²SCAN+rVV10": {"highest_filled": -8.31, "lowest_empty": -1.59}, "HSE06-D3(BJ)": {"highest_filled": -9.17, "lowest_empty": -1.4}}, "dipole_e_Å": -0.08}, {"state": "the arriving gas", "is": "a molecule of CoC₇H₅O₂", "lengths_Å": {"Co113–C126": 1.71}, "bonded_neighbours_Å": {"Co113": "C124 1.71, C126 1.71, C115 2.05, C118 2.06, C117 2.09, C114 2.09, C116 2.09", "C126": "O127 1.15, Co113 1.71"}, "bader_charges_e": {"Co113": 0.68, "C126": 0.97}, "homo_lumo_gap_eV": {"r²SCAN+rVV10": 3.02, "HSE06-D3(BJ)": 4.43}}, {"state": "the adsorbed complex", "is": "a minimum off the path, the lowest that was found with the gas whole, which may lie at another site", "energy_eV": -0.78, "lengths_Å": {"Co113–C126": 1.72, "Co113–H102": 2.33, "O125–H104": 2.0}, "bonded_neighbours_Å": {"H102": "O98 0.98", "H104": "O100 0.96", "Co113": "C124 1.71, C126 1.72, C115 2.06, C118 2.06, C116 2.09, C114 2.09, C117 2.09", "O125": "C124 1.15", "C126": "O127 1.15, Co113 1.72"}, "bader_charges_e": {"H102": 0.59, "H104": 0.64, "Co113": 0.65, "O125": -1.21, "C126": 0.97, "sum over the atoms from the gas": 0.07}, "gap_eV": {"r²SCAN+rVV10": 3.1, "HSE06-D3(BJ)": 4.46}, "dipole_e_Å": 0.28}, {"state": "the path's start", "is": "a minimum", "energy_eV": -0.6, "lengths_Å": {"Co113–O98": 3.6, "Co113–C126": 1.72}}, {"state": "the saddle", "is": "a saddle", "energy_eV": 1.12, "lengths_Å": {"Co113–O98": 2.04, "Co113–C126": 2.4}, "angles_deg": {"C126–Co113–O98": 73}, "imaginary_wavenumber_per_cm": 102, "bonded_neighbours_Å": {"O98": "H102 0.98, Si74 1.64, Co113 2.04", "Co113": "C124 1.70, C118 2.04, C114 2.05, C116 2.12, C117 2.13, C115 2.13, O98 2.04", "C126": "O127 1.15"}, "bader_charges_e": {"O98": -1.45, "Co113": 0.79, "C126": 0.97}, "gap_eV": {"r²SCAN+rVV10": 1.34, "HSE06-D3(BJ)": 2.85}, "dipole_e_Å": -0.14}, {"state": "the path's end", "is": "a minimum", "energy_eV": 1.11, "lengths_Å": {"Co113–O98": 2.0, "Co113–C126": 2.68}, "bonded_neighbours_Å": {"O98": "H102 0.98, Si74 1.64, Co113 2.00", "Co113": "C124 1.69, C118 2.01, C114 2.04, C116 2.10, C115 2.11, C117 2.11, O98 2.00", "C126": "O127 1.14"}, "bader_charges_e": {"O98": -1.45, "Co113": 0.75, "C126": 1.04}, "gap_eV": {"r²SCAN+rVV10": 1.68, "HSE06-D3(BJ)": 3.19}, "dipole_e_Å": -0.12}, {"state": "the surface after the step", "is": "a minimum", "lengths_Å": {"Co113–O98": 2.01}, "bonded_neighbours_Å": {"O98": "H102 0.97, Si74 1.65, Co113 2.01", "Co113": "C124 1.69, C118 2.01, C114 2.03, C116 2.10, C117 2.11, C115 2.11, O98 2.01"}, "bader_charges_e": {"O98": -1.43, "Co113": 0.7}, "gap_eV": {"r²SCAN+rVV10": 1.64, "HSE06-D3(BJ)": 3.38}, "band_edges_from_the_vacuum_eV": {"r²SCAN+rVV10": {"highest_filled": -4.05, "lowest_empty": -2.41}, "HSE06-D3(BJ)": {"highest_filled": -4.92, "lowest_empty": -1.53}}, "dipole_e_Å": -0.1}, {"state": "the leaving gas", "is": "a molecule of CO", "stiff_vibrations_per_cm": [2196], "bonded_neighbours_Å": {"C126": "O127 1.13"}, "bader_charges_e": {"C126": 1.21}, "homo_lumo_gap_eV": {"r²SCAN+rVV10": 7.82, "HSE06-D3(BJ)": 9.19}}]}, "structures": {"about": "Positions in Å of the reacting groups and the atoms that hold them, with the vacuum along +z. The slab is periodic in its plane, so two bonded atoms may be printed a cell apart. The minima and saddles are r²SCAN+rVV10's.", "the path's start": "Si74 1.22 10.66 12.37; O98 1.46 11.38 13.81; H102 2.37 11.42 14.13; Co113 -0.80 10.37 16.42; C114 -2.01 8.72 16.36; C115 -1.04 8.61 15.31; C116 0.23 8.62 15.91; C117 0.05 8.72 17.33; C118 -1.33 8.74 17.62; H119 -3.08 8.77 16.21; H120 -1.25 8.58 14.25; H121 1.18 8.59 15.39; H122 0.85 8.77 18.06; H123 -1.79 8.81 18.59; C124 -1.93 11.57 16.01; O125 -2.69 12.41 15.74; C126 0.45 11.53 16.64; O127 1.28 12.31 16.76", "the saddle": "Si74 1.18 10.59 12.36; O98 1.22 11.23 13.87; H102 2.00 11.67 14.26; Co113 0.15 10.78 15.56; C114 -1.26 9.42 16.16; C115 -0.48 8.78 15.18; C116 0.87 8.79 15.65; C117 0.92 9.36 16.95; C118 -0.39 9.80 17.26; H119 -2.32 9.61 16.11; H120 -0.83 8.41 14.23; H121 1.72 8.43 15.10; H122 1.80 9.49 17.55; H123 -0.70 10.30 18.16; C124 -0.78 12.19 15.71; O125 -1.47 13.11 15.88; C126 1.99 12.16 16.24; O127 2.16 12.46 17.33", "the path's end": "Si74 1.17 10.59 12.37; O98 1.21 11.21 13.89; H102 1.97 11.69 14.28; Co113 0.10 10.73 15.48; C114 -1.30 9.41 16.15; C115 -0.54 8.74 15.18; C116 0.82 8.76 15.63; C117 0.90 9.38 16.90; C118 -0.41 9.83 17.21; H119 -2.37 9.60 16.10; H120 -0.90 8.34 14.24; H121 1.67 8.39 15.07; H122 1.78 9.51 17.50; H123 -0.71 10.37 18.10; C124 -0.72 12.20 15.67; O125 -1.34 13.17 15.86; C126 2.18 12.27 16.18; O127 2.39 12.50 17.27"}, "run_times": ["search for the step's paths with the learned potential PET-MAD and D3(BJ) (127 atoms): 5,558 s on 16 vCPUs (AMD EPYC).", "first guesses at the step's saddles with the learned potential PET-MAD and D3(BJ) (127 atoms): 285 s on 16 vCPUs (Intel Xeon).", "searches for saddles and their ends with a learned potential, and not DFT, 3 runs (127 atoms): 55 to 365 s each on one shared H100.", "turning groups about their bonds, with no energies: 2 s on 4 vCPUs (AMD EPYC).", "relaxations with a learned potential, and not DFT, 2 runs (125 to 127 atoms): 16 to 66 s each on one shared H100.", "checks of the proposed structures with the learned potential PET-MAD and D3(BJ), 2 runs (127 atoms): 62 to 403 s each on 8 vCPUs (AMD EPYC).", "r²SCAN+rVV10 relaxation in our DFT code, with the learned potential PET-MAD choosing the steps, 10 runs (112 to 127 atoms): 32 to 234 s each on 16 vCPUs (AMD EPYC, Intel Xeon).", "r²SCAN+rVV10 single point in our DFT code, with a search for lower electronic states, 18 runs (112 to 127 atoms): 43 to 885 s each on 16 vCPUs (AMD EPYC, AMD EPYC 9755, Intel Xeon, Intel Xeon 6975P-C).", "r²SCAN+rVV10 relaxation of a molecule in our DFT code, with the learned potential PET-MAD choosing the steps, 3 runs (2 to 15 atoms): 31 to 126 s each on 8 vCPUs (AMD EPYC, Intel Xeon).", "r²SCAN+rVV10 single point of a molecule in our DFT code, with a search for lower electronic states, 2 runs (2 to 15 atoms): 36 to 55 s each on 8 vCPUs (AMD EPYC, Intel Xeon).", "r²SCAN+rVV10 search for saddles and their ends in our DFT code, with the learned potential PET-MAD choosing the steps, 2 runs (127 atoms): 3,513 to 12,445 s each on 16 vCPUs (AMD EPYC, Intel Xeon).", "search for the lowest product with the learned potential PET-MAD and D3(BJ) (127 atoms): 621 s on 16 vCPUs (AMD EPYC).", "rev-vdW-DF2 single point in our DFT code, with a search for lower electronic states, 2 runs (112 to 125 atoms): 30 to 110 s each on 16 vCPUs (AMD EPYC, Intel Xeon).", "RPBE single point in our DFT code, with a search for lower electronic states, 2 runs (112 to 125 atoms): 18 to 135 s each on 16 vCPUs (AMD EPYC, Intel Xeon).", "HSE06-D3(BJ) single point in our DFT code, with a search for lower electronic states (125 atoms): 47 s on one H100.", "ωB97M-V single point in our DFT code, with a search for lower electronic states (125 atoms): 112 s on one H100.", "rev-vdW-DF2 single point of a molecule in our DFT code, with a search for lower electronic states, 2 runs (2 to 15 atoms): 26 to 29 s each on 8 vCPUs (AMD EPYC, Intel Xeon).", "RPBE single point of a molecule in our DFT code, with a search for lower electronic states, 2 runs (2 to 15 atoms): 18 to 24 s each on 8 vCPUs (AMD EPYC, Intel Xeon).", "HSE06-D3(BJ) single point of a molecule in our DFT code, with a search for lower electronic states (15 atoms): 13 s on one H100.", "ωB97M-V single point of a molecule in our DFT code, with a search for lower electronic states (15 atoms): 35 s on one H100.", "HSE06-D3(BJ) single point of a molecule in our DFT code, with a search for lower electronic states (2 atoms): 29 s on 8 vCPUs (Intel Xeon).", "ωB97M-V single point of a molecule in our DFT code, with a search for lower electronic states (2 atoms): 28 s on 8 vCPUs (AMD EPYC).", "HSE06-D3(BJ) single point in our DFT code, with a search for lower electronic states (112 atoms): 16 s on one H200.", "ωB97M-V single point in our DFT code, with a search for lower electronic states (112 atoms): 26 s on one H200.", "rev-vdW-DF2 single points on 4 structures in our DFT code, with a search for lower electronic states (127 atoms): 450 s on 16 vCPUs (Intel Xeon).", "RPBE single points on 4 structures in our DFT code, with a search for lower electronic states (127 atoms): 166 s on 16 vCPUs (AMD EPYC).", "HSE06-D3(BJ) single points on 4 structures in our DFT code, with a search for lower electronic states (127 atoms): 130 s on one H100.", "ωB97M-V single points on 4 structures in our DFT code, with a search for lower electronic states (127 atoms): 376 s on one H100.", "r²SCAN+rVV10 force constants by finite differences in our DFT code, 5 runs (112 to 127 atoms): 118 to 12,941 s each on 16 vCPUs (AMD EPYC, Intel Xeon, Intel Xeon Platinum 8259CL).", "r²SCAN+rVV10 force constants by finite differences in our DFT code, 2 runs (2 to 15 atoms): 70 to 540 s each on 8 vCPUs (AMD EPYC, Intel Xeon).", "single points of a molecule or a capped cluster in HSE06-D3(BJ), ωB97M-V, r²SCAN+rVV10, in a triple-zeta basis, in our DFT code, 7 runs (2 to 21 atoms): 3 to 105 s each on 8 vCPUs (AMD EPYC, AMD EPYC 9755, Intel Xeon).", "CCSD(T) of a molecule or a capped cluster in a triple-zeta basis, with MP2 in a quadruple-zeta one, in our DFT code, 2 runs (2 to 6 atoms): 3 to 4 s each on 8 vCPUs (AMD EPYC, AMD EPYC 9755).", "CCSD(T) of a molecule or a capped cluster in a triple-zeta basis, with MP2 in a quadruple-zeta one, in our DFT code, 5 runs (15 to 21 atoms): 99 to 772 s each on 32 vCPUs (AMD EPYC, Intel Xeon)."]}